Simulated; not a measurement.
{"formula": "Pd5Sb", "space_group": "Cmmm", "property": "Mössbauer parameters", "of": {"nucleus": "121Sb"}, "method": {"name": "r²SCAN", "program": "dft", "known_error": "In our tests its isomer shifts missed 16 measured ones by 0.5 mm/s on average, and its quadrupole couplings missed 83 measured ones of various elements, three of them Sb's, by 10% in the median."}, "notes": ["The parameters are for atoms at rest. Velocities are for the γ ray of 37.13 keV. The coupling is eQVzz, for the ground level's tabulated quadrupole moment Q of −543 mb (Stone, IAEA, INDC(NDS)-0833, 2021).", "The isomer shift is against InSb, from the density at the nucleus by a straight line that is fitted to the measured shifts of 16 sites. In our tests that line put InSb itself at +0.47 mm/s, and not at zero. How well it ranks similar crystals hasn't been tested.", "Spin–orbit coupling is left out, which can move the gradients at and beside Sb. In our tests it moved some heavy elements' by next to nothing, and Bi's in Bi₂Se₃ by over half.", "Where the asymmetry is near 1, the signs and Vzz's axis say little."], "values": {"sites": {"Sb": {"isomer_shift_mm_per_s": 1.19, "quadrupole_coupling_mm_per_s": 1.71, "Vzz_1e21_V_per_m2": -3.9, "asymmetry": 0.91, "Vzz_axis": "along b"}}}, "structure": {"cell": {"a": 4.12, "b": 11.369, "c": 4.031}, "sites": [["Pd", "2a", 0, 0, 0], ["Pd", "4i", 0, 0.3348, 0], ["Pd", "4j", 0, 0.1662, 0.5], ["Sb", "2c", 0.5, 0, 0.5]], "relaxed_in": "r²SCAN", "starting_structure": "a calculated one from the Alexandria database"}, "ground_state": {"method": "r²SCAN", "program": "dft", "energy_above_hull_meV_per_atom": 23, "magnetic_order": "none"}, "notes_on_the_results": {"notes": ["By Löwdin's projections, Sb's valence shell holds 1.57 s and 3.09 p electrons, of which the p orbital along the axis of Vzz holds 1.05 electrons, and the two across it 1.02 each on average. These counts move charge from anions to cations, so they compare only between sites with like neighbours, and to about 0.03 electron. In our tests an imbalance of under 0.2 electron followed the gradient poorly. In a few test crystals an s electron was worth about −19 mm/s of shift, and a p electron +1.", "The remaining notes are on the crystal's structure and ground state.", "The crystal lies 23 meV per atom above another structure of this formula, one built by analogy with a form of Pd₅As, in space group C2/m."]}, "run_times": {"this_property": ["r²SCAN single point with electric field gradients (6 atoms, 4,200 k-points): 12 s on 16 vCPUs (AMD EPYC).", "r²SCAN single point with electric field gradients (6 atoms, 1,944 k-points): 61 s on 4 vCPUs (Intel Xeon).", "r²SCAN single point (6 atoms, 864 k-points): 47 s on 4 vCPUs (Intel Xeon).", "Together these used 10 vCPU-minutes."]}}